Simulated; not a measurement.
{"material": "amorphous Si₀.₇Ca₀.₃O₁.₇ on Si", "family": "amorphous insulators on silicon, germanium and other cubic channels", "design": {"channel": "Si", "host": "Si", "guest": "Ca", "share": 0.3, "nitrogen": 0}, "what": "one cell of amorphous Si₀.₇Ca₀.₃O₁.₇", "formula": "Ca13O73Si30", "method": "Quenched from the melt with the learned potential PET-MAD, which also gave the vibrations, and relaxed with its cell in r²SCAN (our DFT code). The gap with vibrations is from one snapshot, so its difference from the gap at rest is noisy. A gap is at Γ. It passes over one filled level for every 20 anions, and up to as many empty ones that are spread over fewer than ten atoms. The optical permittivity is from r²SCAN in VASP.", "check_against_measurements": {"summary": "This method failed its check, against internal photoemission from one group on 12 channels and photoemission from seven groups on silicon. Between channels, a change in the insulator's conduction edge over the channel's valence edge was 0.68 eV off (root mean square), where 0.5 was allowed and predicting no change gives 0.70. A change of insulator was 0.69 eV off for electrons, against 0.64, and 0.87 for holes, against 0.92. Without silica, both were about twice as far off as predicting no change. Against internal photoemission, the conduction edges of insulators other than silica lay 0.5 eV too low on silicon, on average, and 0.5 eV too high on germanium. Barriers for holes were 0.7 eV too high on average, and Al₂O₃'s and HfO₂'s on silicon 0.9 to 2.3 eV too high. Nine of the alloy channels weren't compared, SiGe among them. The channel's gap, which the barrier for electrons subtracts, is unchecked, as are the density, the permittivity and the bonds.", "properties": {}}, "caveats": ["By our own rule, a cell is partly crystallised if its cations' strongest Bragg peak is over half a perfect crystal's. Glassy ones have 0.15 to 0.4 of it, and some lie between.", "The hybrid's gaps of these glasses can miss those of real films by about 2 eV either way. Silica's is 9.9 eV against a measured 8.9 (Afanas'ev and Stesmans, 2000)."], "quench_ps": 13.8, "partly_crystallised": false, "density_g_cm3": 2.363, "optical_permittivity_zz": 2.281, "gap_ev": {"r2scan": 4.768, "hse06": 5.633, "dielectric_dependent_pbe0": 9.003, "dielectric_dependent_pbe0_with_vibrations": 8.714}, "cations": {"Ca": {"anions_around": 5.692, "median_bond_angstrom": 2.372}, "Si": {"anions_around": 4.0, "median_bond_angstrom": 1.626}}, "largest_force_left_ev_angstrom": 0.023, "structure_from_learned_potential": {"lattice_angstrom": [[12.199, 0.0, 0.0], [0.0, 12.199, 0.0], [0.0, 0.0, 12.199]], "sites_fractional": [["O", 0.7533, 0.0631, 0.0493], ["Si", 0.9659, 0.1962, 0.7372], ["O", 0.2004, 0.2573, 0.4988], ["Si", 0.9787, 0.6287, 0.5407], ["Ca", 0.6531, 0.1087, 0.3344], ["O", 0.1851, 0.356, 0.1301], ["O", 0.6146, 0.4451, 0.9755], ["Ca", 0.1149, 0.4186, 0.4495], ["Ca", 0.8031, 0.887, 0.3816], ["O", 0.3751, 0.0367, 0.0007], ["O", 0.7221, 0.6431, 0.0682], ["O", 0.0442, 0.6027, 0.1975], ["O", 0.1709, 0.52, 0.9812], ["O", 0.4044, 0.6183, 0.107], ["Si", 0.703, 0.1884, 0.0719], ["O", 0.2746, 0.7346, 0.2292], ["O", 0.9561, 0.7775, 0.306], ["Si", 0.6889, 0.9546, 0.1006], ["O", 0.991, 0.9553, 0.9644], ["O", 0.185, 0.0205, 0.9158], ["O", 0.4971, 0.7283, 0.2646], ["Si", 0.3096, 0.5818, 0.4345], ["O", 0.2953, 0.8193, 0.6815], ["Ca", 0.1502, 0.2811, 0.9628], ["O", 0.068, 0.1867, 0.098], ["O", 0.0275, 0.6029, 0.4161], ["Ca", 0.0014, 0.5949, 0.0142], ["Ca", 0.1001, 0.9045, 0.5671], ["O", 0.2982, 0.1933, 0.8735], ["Si", 0.3428, 0.9417, 0.6676], ["O", 0.2604, 0.7125, 0.44], ["Ca", 0.1256, 0.7499, 0.7761], ["Si", 0.2474, 0.7994, 0.342], ["O", 0.0632, 0.503, 0.8083], ["O", 0.2524, 0.6087, 0.7918], ["Si", 0.7759, 0.3293, 0.7205], ["O", 0.4041, 0.845, 0.1043], ["O", 0.261, 0.5125, 0.3369], ["O", 0.8425, 0.6906, 0.903], ["O", 0.4691, 0.9549, 0.6149], ["Si", 0.9457, 0.0767, 0.5063], ["O", 0.9701, 0.1227, 0.6301], ["Si", 0.6871, 0.4023, 0.3162], ["O", 0.3833, 0.279, 0.6861], ["Si", 0.1597, 0.1749, 0.4068], ["O", 0.0693, 0.9276, 0.7556], ["Si", 0.9887, 0.4425, 0.7164], ["Si", 0.0286, 0.8832, 0.2667], ["O", 0.0871, 0.7569, 0.955], ["O", 0.8417, 0.2261, 0.774], ["O", 0.563, 0.9814, 0.0724], ["O", 0.724, 0.8547, 0.0216], ["Si", 0.594, 0.3386, 0.9043], ["Si", 0.3981, 0.7303, 0.1707], ["O", 0.0287, 0.3143, 0.7177], ["O", 0.6336, 0.1919, 0.1799], ["O", 0.0808, 0.8778, 0.1435], ["O", 0.9358, 0.3454, 0.4565], ["O", 0.7644, 0.3067, 0.5915], ["Si", 0.8247, 0.2829, 0.471], ["Si", 0.5281, 0.7065, 0.3922], ["O", 0.6614, 0.6861, 0.4031], ["O", 0.2747, 0.5305, 0.5495], ["O", 0.1152, 0.2487, 0.3077], ["O", 0.5064, 0.8152, 0.4652], ["O", 0.6419, 0.2282, 0.9602], ["Si", 0.3082, 0.0598, 0.8911], ["O", 0.2617, 0.013, 0.5926], ["O", 0.1334, 0.8677, 0.3521], ["Si", 0.357, 0.2999, 0.8088], ["Si", 0.768, 0.6035, 0.4143], ["Si", 0.532, 0.9424, 0.4975], ["O", 0.9743, 0.3547, 0.1986], ["O", 0.7109, 0.9501, 0.2304], ["O", 0.7214, 0.2861, 0.3798], ["O", 0.0049, 0.5093, 0.6028], ["O", 0.5692, 0.4341, 0.277], ["O", 0.769, 0.4175, 0.21], ["Ca", 0.3493, 0.1712, 0.5561], ["Si", 0.7927, 0.7401, 0.0153], ["Si", 0.4364, 0.9731, 0.0974], ["Si", 0.9727, 0.6433, 0.2971], ["O", 0.8449, 0.6429, 0.5177], ["O", 0.9494, 0.9852, 0.2748], ["O", 0.7247, 0.4811, 0.4216], ["Si", 0.8632, 0.373, 0.1275], ["O", 0.8425, 0.6125, 0.3048], ["O", 0.4677, 0.0422, 0.4191], ["O", 0.4063, 0.0384, 0.2103], ["O", 0.4646, 0.3285, 0.8797], ["O", 0.2688, 0.1056, 0.3657], ["O", 0.0378, 0.7249, 0.6049], ["O", 0.9098, 0.7787, 0.0787], ["Si", 0.0884, 0.2861, 0.1831], ["Ca", 0.579, 0.5409, 0.1283], ["Ca", 0.7625, 0.5286, 0.9112], ["Si", 0.0654, 0.0035, 0.8602], ["O", 0.8439, 0.147, 0.4569], ["O", 0.2573, 0.3902, 0.8335], ["O", 0.6651, 0.3554, 0.7875], ["O", 0.0252, 0.1326, 0.8387], ["O", 0.6561, 0.9721, 0.4759], ["O", 0.0666, 0.0897, 0.4474], ["O", 0.3619, 0.0011, 0.7873], ["Ca", 0.9316, 0.0753, 0.1134], ["Ca", 0.3558, 0.6507, 0.653], ["O", 0.8565, 0.4387, 0.7459], ["O", 0.925, 0.9486, 0.509], ["Ca", 0.2322, 0.5347, 0.158], ["Si", 0.1959, 0.5101, 0.8543], ["Si", 0.0201, 0.8381, 0.0301], ["Si", 0.3648, 0.0216, 0.3334], ["O", 0.8862, 0.4481, 0.0225], ["O", 0.4462, 0.6131, 0.4436], ["O", 0.8242, 0.2495, 0.0858], ["O", 0.3364, 0.8957, 0.3527]]}, "structure_after_r2scan": {"lattice_angstrom": [[11.908, 0.081, 0.174], [0.081, 12.306, 0.116], [0.174, 0.116, 12.142]], "sites_fractional": [["O", 0.7676, 0.0713, 0.0515], ["Si", 0.9554, 0.1894, 0.7417], ["O", 0.1916, 0.2586, 0.4727], ["Si", 0.9781, 0.6232, 0.548], ["Ca", 0.6593, 0.1164, 0.332], ["O", 0.2004, 0.3626, 0.1887], ["O", 0.5983, 0.4484, 0.9698], ["Ca", 0.1196, 0.426, 0.4478], ["Ca", 0.7962, 0.8877, 0.3751], ["O", 0.3639, 0.0353, 0.0041], ["O", 0.7069, 0.6512, 0.0602], ["O", 0.0525, 0.6059, 0.2018], ["O", 0.181, 0.4853, 0.9909], ["O", 0.4082, 0.6246, 0.1041], ["Si", 0.7094, 0.194, 0.071], ["O", 0.2775, 0.7405, 0.2279], ["O", 0.9561, 0.78, 0.3066], ["Si", 0.6949, 0.9631, 0.0948], ["O", 0.9833, 0.9379, 0.9613], ["O", 0.1761, 0.009, 0.9132], ["O", 0.5014, 0.7216, 0.2662], ["Si", 0.3067, 0.6006, 0.4499], ["O", 0.3097, 0.8065, 0.6855], ["Ca", 0.2481, 0.3035, 0.0177], ["O", 0.0906, 0.2217, 0.0764], ["O", 0.0307, 0.607, 0.4212], ["Ca", 0.0053, 0.583, 0.0199], ["Ca", 0.0953, 0.8976, 0.5623], ["O", 0.2955, 0.1808, 0.865], ["Si", 0.3464, 0.9315, 0.6698], ["O", 0.2528, 0.7281, 0.4423], ["Ca", 0.1303, 0.739, 0.7731], ["Si", 0.2477, 0.8089, 0.3378], ["O", 0.0617, 0.4902, 0.8159], ["O", 0.2541, 0.596, 0.8064], ["Si", 0.7704, 0.3317, 0.7203], ["O", 0.4215, 0.8494, 0.1062], ["O", 0.2674, 0.529, 0.352], ["O", 0.841, 0.6948, 0.8963], ["O", 0.4746, 0.9549, 0.6156], ["Si", 0.9374, 0.0734, 0.5103], ["O", 0.9535, 0.1177, 0.6342], ["Si", 0.6764, 0.4059, 0.3208], ["O", 0.3917, 0.265, 0.6757], ["Si", 0.1458, 0.1683, 0.3939], ["O", 0.0682, 0.9154, 0.7509], ["Si", 0.9895, 0.4333, 0.7214], ["Si", 0.0269, 0.8851, 0.2577], ["O", 0.0923, 0.742, 0.9548], ["O", 0.8295, 0.2277, 0.78], ["O", 0.5707, 0.9953, 0.0511], ["O", 0.736, 0.8631, 0.0195], ["Si", 0.5878, 0.3398, 0.9029], ["Si", 0.4058, 0.734, 0.17], ["O", 0.0233, 0.3042, 0.7156], ["O", 0.6319, 0.1984, 0.177], ["O", 0.0842, 0.8666, 0.1362], ["O", 0.9354, 0.3539, 0.4471], ["O", 0.7649, 0.3105, 0.591], ["Si", 0.8257, 0.2873, 0.4683], ["Si", 0.5301, 0.715, 0.3958], ["O", 0.6655, 0.6932, 0.4102], ["O", 0.269, 0.5505, 0.5664], ["O", 0.0753, 0.2107, 0.2907], ["O", 0.5109, 0.83, 0.4531], ["O", 0.6499, 0.236, 0.9587], ["Si", 0.3016, 0.0497, 0.8893], ["O", 0.2606, 0.0007, 0.5952], ["O", 0.1317, 0.8791, 0.3435], ["Si", 0.3569, 0.284, 0.7978], ["Si", 0.7669, 0.6017, 0.4204], ["Si", 0.5343, 0.9511, 0.4948], ["O", 0.9753, 0.3733, 0.19], ["O", 0.6991, 0.9535, 0.2265], ["O", 0.718, 0.2913, 0.3816], ["O", 0.0104, 0.5036, 0.6077], ["O", 0.5544, 0.4322, 0.284], ["O", 0.7587, 0.4241, 0.2101], ["Ca", 0.336, 0.1643, 0.5474], ["Si", 0.7911, 0.7415, 0.011], ["Si", 0.4445, 0.978, 0.0918], ["Si", 0.9768, 0.647, 0.3017], ["O", 0.8408, 0.63, 0.5275], ["O", 0.9457, 0.9874, 0.2554], ["O", 0.7111, 0.4854, 0.4233], ["Si", 0.8576, 0.3817, 0.1257], ["O", 0.8462, 0.6105, 0.3104], ["O", 0.4634, 0.049, 0.4188], ["O", 0.4196, 0.0446, 0.2052], ["O", 0.4561, 0.3138, 0.8827], ["O", 0.2623, 0.1036, 0.3529], ["O", 0.0311, 0.7203, 0.6105], ["O", 0.9101, 0.7598, 0.0801], ["Si", 0.0868, 0.295, 0.1859], ["Ca", 0.5778, 0.5374, 0.1308], ["Ca", 0.7522, 0.5391, 0.9034], ["Si", 0.0571, 0.9898, 0.8547], ["O", 0.845, 0.1532, 0.4537], ["O", 0.2591, 0.377, 0.8246], ["O", 0.6521, 0.362, 0.7808], ["O", 0.0055, 0.1138, 0.8394], ["O", 0.6603, 0.9839, 0.4724], ["O", 0.0666, 0.0809, 0.4585], ["O", 0.3624, 0.9865, 0.7909], ["Ca", 0.9587, 0.0913, 0.0915], ["Ca", 0.3754, 0.6375, 0.6753], ["O", 0.8527, 0.4372, 0.7481], ["O", 0.9137, 0.9473, 0.5061], ["Ca", 0.2373, 0.5454, 0.173], ["Si", 0.1958, 0.4916, 0.8587], ["Si", 0.0201, 0.8238, 0.0279], ["Si", 0.3676, 0.0256, 0.3267], ["O", 0.8699, 0.4593, 0.0198], ["O", 0.4464, 0.6291, 0.4601], ["O", 0.8304, 0.2568, 0.0878], ["O", 0.3414, 0.9001, 0.3427]]}, "run_times": ["r²SCAN and HSE06 on the channel's crystal in our DFT code (8 atoms): 26 s on 16 vCPUs (Intel Xeon).", "melt, quench and vibrations of the glass with PET-MAD, 6 runs (116 atoms): 2,373 to 3,043 s each on 4 vCPUs (AMD EPYC).", "r²SCAN relaxation of the glass in our DFT code, 6 runs (116 atoms): 282 to 1,093 s each on 16 vCPUs (AMD EPYC, Intel Xeon).", "levels of the glass in our DFT code, once with HSE06 and twice with dielectric-dependent PBE0, 6 runs (116 atoms): 269 to 482 s each on 16 vCPUs (AMD EPYC, Intel Xeon).", "melt and quench of the insulator on the channel with PET-MAD, 10 runs (231 atoms): 1,074 to 1,329 s each on 16 vCPUs (AMD EPYC).", "r²SCAN relaxation of the stack in our DFT code, 10 runs (231 atoms): 132 to 543 s each on 16 vCPUs (AMD EPYC, Intel Xeon)."]}